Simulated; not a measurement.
{"formula": "Ba2ThBe2As4", "space_group": "C2/m", "property": "relaxed structure and formation energy", "method": {"name": "r²SCAN+rVV10", "program": "our DFT code"}, "notes": ["A learned potential took the relaxation's first steps, and DFT finished it. No distortion of lower symmetry was looked for, except any that an order of spins or orbitals brings, so the crystal may be unstable against one.", "The values with spin–orbit coupling rest on a further run, with no atom moved. All the others leave it out. In our tests on ThN and ThTe, the coupling raised the formation energy by 0.01 eV per atom in our DFT code, but by 0.06 and 0.03 in VASP.", "The hull is built from a list of measured and predicted phases of these elements, in the same method. Most of those were relaxed by a learned potential and then loosely by DFT, which in a few left the potential's cell as it was.", "In our tests the cohesive energies of Th to Cm missed by up to 1 eV per atom.", "A label such as As1 counts that element's sites, in the structure's order.", "The formation energy is relative to bcc Ba, fcc Th, hcp Be and grey As.", "Our list of phases has no other structure of this formula, so none was compared.", "Thorium has no stable isotope, so this crystal is radioactive."], "caution": "Some of these results are doubtful; see the notes after them.", "structure": {"cell": {"a": 15.36, "b": 4.127, "c": 7.686, "beta": 111.01}, "sites": [["Ba", "4i", 0.1361, 0, 0.5738], ["Th", "2a", 0, 0, 0], ["Be", "4i", 0.3251, 0, 0.0229], ["As", "4i", 0.2066, 0, 0.1578], ["As", "4i", 0.475, 0, 0.2477]], "relaxed_in": "r²SCAN+rVV10", "before_relaxation": {"source": "a calculated one from the Alexandria database", "space_group": "C2/m", "cell": {"a": 15.474, "b": 4.169, "c": 7.738, "beta": 110.94}, "sites": [["Ba", "4i", 0.1372, 0, 0.5796], ["Th", "2a", 0, 0, 0], ["Be", "4i", 0.3271, 0, 0.0243], ["As", "4i", 0.2058, 0, 0.1529], ["As", "4i", 0.4766, 0, 0.2482]]}}, "values": {"formation_energy_eV_per_atom": -1.098, "energy_above_hull_meV_per_atom": 50, "cohesive_energy_eV_per_atom": 4.52, "band_gap_eV": 0.44, "gap_is_direct": false, "least_direct_gap_eV": 0.73, "density_g_per_cm3": 6.02, "volume_Å3_per_atom": 25.27, "magnetic_order": "none", "formation_energy_with_spin_orbit_eV_per_atom": -1.099, "band_gap_with_spin_orbit_eV": 0.43, "least_direct_gap_with_spin_orbit_eV": 0.7, "dimensions_of_bonding": 3, "is_polar": false, "nearest_neighbours_Å": {"Be–As": 2.33, "Th–As": 2.92, "Ba–As": 3.28}, "neighbours": {"Ba": "7 As (4 at 3.28, 2 at 3.50 and 1 at 3.73 Å) and 3 Be (2 at 3.59 and 1 at 3.63 Å) [1 more As at 4.22 Å]", "Th": "6 As (4 at 2.92 and 2 at 2.96 Å) [ThAs₆ octahedron, angles 84 to 96°]", "Be": "4 As (1 at 2.33, 1 at 2.40 and 2 at 2.44 Å) [BeAs₄ tetrahedron, angles 103 to 116°]", "As1": "3 Be (1 at 2.40 and 2 at 2.44 Å), 1 Th at 2.96 Å and 3 Ba (2 at 3.28 and 1 at 3.73 Å)", "As2": "1 Be at 2.33 Å, 2 Th at 2.92 Å and 4 Ba (2 at 3.28 and 2 at 3.50 Å)"}, "shortest_distances_of_other_pairs_Å": {"Be–Be": 3.02, "Th–Be": 3.44, "Ba–Ba": 3.92}, "lowest_mixture_of_other_formulas": [{"formula": "BaBe2As2", "space_group": "I4/mmm", "share_of_atoms": 0.556, "formation_energy_eV_per_atom": -0.797, "structure_is_from": "OQMD"}, {"formula": "BaThAs2", "space_group": "R-3m", "share_of_atoms": 0.444, "formation_energy_eV_per_atom": -1.588, "structure_is_from": "OQMD"}], "energy_above_that_mixture_meV_per_atom": 50}, "notes_on_the_results": {"notes": ["With a gap as narrow as this crystal's, r²SCAN+rVV10 can put the wrong valley lowest, as it does in Ge.", "Through its 7 As, Ba shares faces with 3 Ba and 1 Th, edges with 4 Ba, 1 Th and 3 Be, and corners with 6 Th and 7 Be. Through its 6 As, Th shares faces with 2 Ba, edges with 2 Ba, 2 Th and 4 Be, and corners with 12 Ba and 2 Be. Through its 4 As, Be shares edges with 3 Ba, 2 Th and 2 Be, and corners with 7 Ba, 1 Th and 2 Be (Be–As–Be 116°).", "No moments survive from a start with parallel spins.", "The band gap is indirect, from a point near k = (1, 0.19, 0) to the zone-boundary point k = (1, 0, 0). At their nearest, the two edges' k-points lie 0.28 Å⁻¹ apart. The least direct gap lies at the zone-boundary point k = (1, 0, 0). Here k is in the reciprocal axes of the conventional cell.", "In r²SCAN+rVV10, a gap as narrow as this crystal's is often half the real one, or less."], "on_the_method": {"known_error": "On compounds with a large volume per atom in our tests, it missed measured formation enthalpies by 0.06 eV per atom and volumes by 1.7% on average. Its competing phases and elements may have used any of our builds. Put on one zero, their energies agreed within 0.13 meV per atom in nine of ten, but about one magnetic run in fifty ended in another state."}}, "run_times": {"relaxation_and_ground_state": ["The learned potential PET-MAD, first guess at the structure, which DFT may not use (9 atoms): 10 s on 4 vCPUs (AMD EPYC).", "Our DFT code, r²SCAN+rVV10 single point, 2 runs (9 atoms): 11 s (60 k-points) and 20 s (48 k-points, spin-polarised) on 4 vCPUs (Intel Xeon).", "Our DFT code, r²SCAN+rVV10 single point, 2 runs (9 atoms): 10 s (192 k-points) and 12 s (200 k-points) on 16 vCPUs (Intel Xeon).", "Our DFT code, r²SCAN+rVV10 relaxation (9 atoms, 80 k-points, 6 steps): 15 s on 16 vCPUs (Intel Xeon).", "Our DFT code, r²SCAN+rVV10 single point with band energies, 2 runs (9 atoms, 108 k-points): 11 s (bands at 40 k-points) and 12 s (bands at 178 k-points) on 16 vCPUs (Intel Xeon).", "Our DFT code, r²SCAN+rVV10 single point with band energies (9 atoms, 108 k-points, bands at 26 k-points): 16 s on 4 vCPUs (Intel Xeon).", "Our DFT code, r²SCAN+rVV10+SOC single point with band energies (9 atoms, 60 k-points, bands at 11 k-points): 14 s on 16 vCPUs (Intel Xeon).", "Together these used 24 vCPU-minutes."]}}